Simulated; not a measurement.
{"formula": "Fe2Si", "space_group": "Pnma", "property": "relaxed structure and formation energy", "method": {"name": "r²SCAN", "program": "dft", "known_error": "On magnetic metals in our tests, it missed measured formation enthalpies by 0.08 eV per atom and volumes by 2% on average. Its competing phases and elements may have used any of our builds. Put on one zero, their energies agreed within 0.13 meV per atom in nine of ten, but about one magnetic run in fifty ended in another state."}, "notes": ["A learned potential took the relaxation's first steps, and DFT finished it. No distortion of lower symmetry was looked for, except any that an order of spins or orbitals brings, so the crystal may be unstable against one.", "The hull is built from a list of measured and predicted phases of these elements, in the same method. Most of those were relaxed by a learned potential and then loosely by DFT, which in a few left the potential's cell as it was.", "In our tests the cohesive energies of 22 transition metals missed by 0.4 eV per atom on average, and a compound carries its elements' errors in proportion.", "The states at the Fermi level are averaged over about 0.1 eV.", "A label such as Fe1 counts that element's sites, in the structure's order.", "The formation energy is relative to ferromagnetic bcc Fe and diamond Si.", "r²SCAN puts the magnetic metals Cr, Fe and Co too low in energy beside many of their compounds, so one that has been made can seem unstable, most of all where that element is among its competing phases. In our tests, the formation energies of CoSb, Co₂P, Zr₂Co, HfCo₂, FeGe, FeSi and Cr₃Si lay about 0.1 to 0.2 eV per atom above measured ones, but those of Pt's alloys with Cr or Fe (CrPt₃, FePt, FePt₃ and Fe₃Pt) lay about as far below.", "r²SCAN can give a metal moments that are too large, or that the real one lacks, and can choose the wrong order."], "structure": {"cell": {"a": 4.88, "b": 4.018, "c": 6.983}, "sites": [["Fe", "4c", 0.0201, 0.25, 0.2587], ["Fe", "4c", 0.1874, 0.25, 0.5932], ["Si", "4c", 0.1918, 0.25, 0.9291]], "relaxed_in": "r²SCAN", "before_relaxation": {"source": "a calculated one from the Alexandria database", "space_group": "Pnma", "cell": {"a": 4.887, "b": 3.815, "c": 7.189}, "sites": [["Fe", "4c", 0.058, 0.25, 0.225], ["Fe", "4c", 0.1858, 0.25, 0.5639], ["Si", "4c", 0.2039, 0.25, 0.8937]]}}, "values": {"formation_energy_eV_per_atom": -0.185, "energy_above_hull_meV_per_atom": 52, "cohesive_energy_eV_per_atom": 4.85, "band_gap_eV": 0.0, "states_at_fermi_level_per_eV_per_atom": 0.5, "unenhanced_sommerfeld_coefficient_mJ_per_K2_per_mol_of_atoms": 1.17, "density_g_per_cm3": 6.78, "volume_Å3_per_atom": 11.41, "magnetic_order": "ferromagnetic", "kind_of_order_is_decided_in_this_method": true, "net_moment_μB_per_formula_unit": 4.51, "dimensions_of_bonding": 3, "is_polar": false, "nearest_neighbours_Å": {"Fe–Si": 2.35, "Fe–Fe": 2.44}, "neighbours": {"Fe1": "7 Fe at 2.44 to 2.72 Å and 6 Si at 2.45 to 2.73 Å", "Fe2": "5 Si at 2.35 to 2.47 Å and 5 Fe (1 at 2.47, 2 at 2.48 and 2 at 2.72 Å)", "Si": "11 Fe at 2.35 to 2.73 Å"}, "shortest_distances_of_other_pairs_Å": {"Si–Si": 2.92}, "lowest_mixture_of_other_formulas": [{"formula": "Fe3Si", "space_group": "Pm-3n", "share_of_atoms": 0.667, "formation_energy_eV_per_atom": -0.217, "structure_is_from": "our own calculations"}, {"formula": "FeSi", "space_group": "P2_13", "share_of_atoms": 0.333, "formation_energy_eV_per_atom": -0.276, "structure_is_from": "the Materials Project"}], "energy_above_that_mixture_meV_per_atom": 52}, "measured": ["Measured on Fe2Si (phase not stated): density 7 g/cm³.", "Measured on Fe2Si (phase not stated): formation enthalpy -77.9 kJ/mol.", "Measured on Fe2Si (phase not stated): formation enthalpy -77.9 kJ/mol, or -0.269 eV/atom."], "notes_on_the_results": {"notes": ["Another structure of this formula, one from the Materials Project in space group P-3m1, lies 23 meV per atom below the crystal. That structure has a formation energy of −0.209 eV per atom and 10.6 Å³ per atom, and is listed with 6 atoms in its primitive cell. On its own mesh of k-points, that structure's gap is zero in r²SCAN. The Materials Project or the COD lists a sample in that space group.", "The Fe₃Si in the mixture lies 15 meV per atom below a measured form, which is in space group Fm-3m (COD 9015475).", "The relaxed crystal is itself among the listed phases, one built by analogy with a form of Ni₂Si."]}, "run_times": {"relaxation_and_ground_state": ["The learned potential PET-OMat, first guess at the structure, which DFT may not use (12 atoms): 13 s on 4 vCPUs (AMD EPYC).", "r²SCAN single point, 13 runs (12 atoms): from 12 s (224 k-points, light settings) to 32 s (224 k-points, spin-polarised, light settings) on 4 vCPUs, summing to 5.4 min.", "r²SCAN single point, 13 runs (spin-polarised): from 5 s (12 atoms, 224 k-points, light settings) to 28 s (24 atoms, 300 k-points) on 16 vCPUs, summing to 2.7 min.", "r²SCAN relaxation, 5 runs (spin-polarised): from 13 s (12 atoms, 280 k-points, 5 steps) to 52 s (24 atoms, 144 k-points, 9 steps) on 16 vCPUs (AMD EPYC), summing to 2.8 min.", "r²SCAN single point with band energies (12 atoms, 630 k-points, bands at 290 k-points, spin-polarised): 21 s on 16 vCPUs (AMD EPYC).", "Together these used 1.9 vCPU-hours."]}}